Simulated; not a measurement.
{"formula": "CaNiFeO(PO4)2", "space_group": "Pnma", "property": "refractive index and optical absorption", "method": {"name": "r²SCAN+U by independent particles, moved to HSE06's gap, without excitons, local fields, phonons or spin–orbit coupling", "program": "dft", "known_error": "We have no test on magnets, and in our tests on 54 other crystals with direct gaps over 1.2 eV, it missed the refractive index measured below the gap by 3% on average."}, "notes": ["The onsets share the error of HSE06's gap. In our tests on 44 magnetic insulators of 3d metals, HSE06 missed the measured gap, mostly an edge of absorption, by 0.7 eV on average, and was usually too wide.", "Coordinates of k are in the reciprocal axes of the conventional cell.", "The remaining notes are on the crystal's structure and ground state.", "In our tests on oxides, the gap in r²SCAN with a U missed measured ones by 0.5 eV on average, and was about as often too wide as too narrow.", "r²SCAN+U can choose the wrong magnetic order, or give one to a crystal that really has none."], "caution": "Some of these results are doubtful; see the notes after them.", "structure": {"cell": {"a": 13.875, "b": 6.52, "c": 7.273}, "sites": [["Ca", "4c", 0.2141, 0.25, 0.1205], ["Ni", "4a", 0, 0, 0], ["Fe", "4c", 0.1172, 0.25, 0.6572], ["P", "4c", 0.3055, 0.25, 0.6078], ["P", "4c", 0.4356, 0.25, 0.1438], ["O", "4c", 0.0026, 0.25, 0.5211], ["O", "4c", 0.0575, 0.25, 0.8687], ["O", "4c", 0.2221, 0.25, 0.4622], ["O", "4c", 0.2445, 0.25, 0.7878], ["O", "4c", 0.496, 0.25, 0.3218], ["O", "8d", 0.1343, 0.5563, 0.0953], ["O", "8d", 0.1331, 0.5643, 0.6409]], "relaxed_in": "r²SCAN+U (U = 2.4 eV on Ni and 2.5 eV on Fe)", "starting_structure": "a calculated one from the Materials Project"}, "values": {"refractive_index_at_long_wavelengths": 2.05, "electronic_permittivity": 4.2, "refractive_index_at_589_nm": 1.9, "refractive_index_at_589_nm_by_polarisation": {"along a": 1.86, "along b": 2.12, "along c": 1.73}, "birefringence_at_long_wavelengths": 0.209, "birefringence_at_589_nm": 0.508, "abbe_number": null, "onset_of_direct_absorption_at_1_per_μm_eV": 1.81, "onset_above_band_gap_eV": 0.1, "onset_of_direct_absorption_at_10_per_μm_eV": 1.92, "direct_absorption_at_589_nm_per_μm": 12, "efficiency_of_an_ideal_solar_cell_0.5_μm_thick_by_direct_absorption_percent": 25.0}, "ground_state": {"method": "r²SCAN+U", "program": "dft", "energy_above_hull_meV_per_atom": 45, "magnetic_order": "ferrimagnetic", "kind_of_order_is_decided_in_this_method": false}, "notes_on_the_results": {"notes": ["Every transition is moved up by 1.05 eV, which makes the least direct gap 1.81 eV, as in HSE06. The band gap in HSE06 is 1.72 eV, and without phonons nothing is absorbed between the two.", "The transition across r²SCAN+U's least direct gap, at the zone-boundary point k = (0.5, 0, 0.5), is weak: its Kane energy 2|p|²/m is 0.05 eV, as a mean over polarisations (0.01 along a, 0.02 along b and 0.12 along c). Several states lie at each end, and the Kane energy is summed over those at one end. The first transition at that point whose mean Kane energy is 1 eV or more lies 2.23 eV higher.", "Some polarisation reaches 1 per μm at 1.81 eV, and at 1.90 eV all of them do, a spread of 0.09 eV. By axis, it is first reached at 1.82 eV along a, 1.82 eV along b and 1.81 eV along c.", "Up to 9 eV, the mean ε₂, smoothed by 0.1 eV, has peaks of 3.5 at 2.0 eV, 1.8 at 3.4 eV, 2.8 at 3.9 eV and 1.7 at 5.9 eV.", "Light of 589 nm lies above the direct gap, so the index there is the real part of a complex one, which we haven't tested and which can change fast with the wavelength. The mean index doesn't rise from 656 nm to 486, where it is 2.82 and 1.85, so it has no Abbe number.", "Sunlight (AM1.5G) offers 22.0 mA/cm² above the band gap of 1.72 eV, of which a film 500 nm thick on a mirror, with no reflection at its front, absorbs 19.2 by direct transitions. With only the radiative loss of a perfect absorber with that gap, a film's efficiency would be 25.0%. That is as uncertain as the absorption near the edge.", "The shift exceeds the gap that it corrects, so the strength of the absorption near the edge is uncertain. Where that absorption is strong, the index is uncertain too, even at long wavelengths. In a magnet one shift for all transitions is crude, and those within an ion's own shell, which colour many such crystals, are missing. Its magnetic order, with its orbitals, has less symmetry than the given structure, and so adds to any difference between polarisations. Domains, or warmth, would average that part out.", "The order of its spins splits polarisations that the given structure makes alike, so the spread of the onsets is unsure, and the birefringence may owe something to that order.", "The remaining notes are on the crystal's structure and ground state.", "The magnetic order is undecided, since the runs disagree on how the lowest states rank.", "In its magnetic order, a distortion shifts atoms by up to 0.03 Å, which is averaged out in the structure that is given."]}, "run_times": {"this_property": ["HSE06 single point with band energies (56 atoms, 18 k-points, bands at 8 k-points, spin-polarised): 1.9 min on 32 vCPUs (Intel Xeon).", "r²SCAN+U single point with independent-particle optics (56 atoms, 64 k-points, 433 bands, k·p interpolation between the k-points, spin-polarised): 4.3 min on 16 vCPUs (AMD EPYC).", "r²SCAN+U single point with independent-particle optics (56 atoms, 64 k-points, 1 k-point for the optics, 129 empty bands, spin-polarised): 5.2 min on 16 vCPUs (AMD EPYC).", "Together these used 3.6 vCPU-hours."]}}